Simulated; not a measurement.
{"material": "Fm-3m Co₂MnGe(110) on I4/mmm TiH₂(101)", "family": "joints between two conductors", "design": {"substrate": "TiH2", "film": "Co2MnGe", "fit": 1}, "method": "One abrupt interface between two stoichiometric slabs in vacuum, at 0 K, with the film strained to the substrate. Indices are on the axes of each space group's standard setting. Each crystal was relaxed beforehand in r²SCAN+rVV10 in VASP. The learned potential PET-MAD ranked its faces and endings, and with D3 chose the arrangement, and but for magnetic metals and some other magnets set the film's thinning and inner displacements and each slab's far face, which DFT holds as they are. r²SCAN+rVV10 in our DFT code (PAW, 480 eV, dipole correction) relaxed up to 6 Å on each side of the interface, and the same atoms of each slab alone, for up to three pairs of endings. The values are those of the pair with the highest work of separation less the cost of its two cuts, which is the potential's less what the bare slabs gain in DFT.", "check_against_measurements": {"summary": "The works were compared with published values for 30 pairs. The 6 pairs of solid elements, whose values rest on estimated surface energies, were 0.27 J/m² off (root mean square), but the 24 of a metal on a carbide, nitride or boride, mostly measured as liquid drops and then raised by 28% (the median by which the solid metals' calculated surface energies exceed their liquids' measured surface tensions), were 1.3 J/m² too high on average, and their differences hardly beat predicting none (1.15 against 1.26 J/m²). The work functions of 41 faces, nearly all of elements, were 0.31 eV off, and 0.11 eV too low on average. Works between other compounds, and the distance, are unchecked. About a fifth of the library was added after this comparison: most of its magnets, ordered alloys and semimetals, every crystal of over 24 atoms, and those with Pr, Nd or a noble gas.", "properties": {"work of separation": {"bar": "missed, with an error in a change of 1.18 J/m², against a bar of 0.45 and 1.44 for predicting no change", "least_change_taken_as_resolved": "1.45 J/m²"}, "contact potential": {"bar": "missed, with an error in a change of 0.41 eV, against a bar of 0.30 and 0.82 for predicting no change", "least_change_taken_as_resolved": "0.45 eV"}}}, "warnings": ["r²SCAN often makes a magnetic metal's moments too large, as it may Co₂MnGe's.", "Nothing tests how far the two crystals would react in time, or whether this interface could be grown. Other faces, endings or oxygen contents can give very different values."], "caution": "Some of these results are doubtful; see the notes after them.", "substrate": {"formula": "TiH2", "space_group": "I4/mmm", "lattice_lengths_A": [3.194, 3.194, 4.168], "face": "(101)", "cells_in_the_ending": 1, "outer_planes_before_relaxing": "H, Ti at 0.6 Å, H at 1.3 Å, H at 2.5 Å", "on_the_relaxed_bare_face": "each element's outermost atom lies at a depth of 0.0 Å for H and 0.8 Å for Ti", "bare_work_function_eV": 4.14}, "film": {"formula": "Co2MnGe", "space_group": "Fm-3m", "lattice_lengths_A": [5.669, 5.669, 5.669], "face": "(110)", "cells_in_the_ending": 1, "outer_planes_before_relaxing": "Co₂MnGe, Co₂MnGe at 2.0 Å", "on_the_relaxed_bare_face": "each element's outermost atom lies at a depth of 0.0 Å for Mn, 0.0 Å for Co and 0.0 Å for Ge", "note": "The lattice lengths are the unstrained crystal's, and the bare levels the strained film's.", "bare_work_function_eV": 4.69}, "fit": "3 cells of Co₂MnGe(110) on 8 of TiH₂(101), with [001] along [1-3-1], in 67.1 Å² and 168 atoms; the film is strained by +2.9% and −4.4% in the plane and +0.8% along its normal", "values": {"work_of_separation_J_per_m2": 2.55, "shortest_distance_across_A": 1.8, "contact_potential_eV": 0.55}, "standard_errors": {}, "definitions": {"work_of_separation_J_per_m2": "The energy to part the interface into two relaxed slabs, with the film still strained.", "shortest_distance_across_A": "The shortest distance between an atom of the substrate and one of the film.", "contact_potential_eV": "The film's work function less the substrate's, on the bare faces that join."}, "search": ["the learned potential PET-MAD, with D3's dispersion, relaxed 32 placings, and has a work of separation of 2.75 J/m² for this one", "TiH₂ ends, before relaxing and in one cell of its face, in H, Ti at 0.6 Å, H at 1.3 Å, H at 2.5 Å", "Co₂MnGe ends, before relaxing and in one cell of its face, in Co₂MnGe, Co₂MnGe at 2.0 Å", "the potential has no spin, and was given Ni in place of Co and Cr in place of Mn", "in the search, magnetic Co₂MnGe kept its bulk's structure throughout"], "other_endings": [], "bonding": "shortest distance across 1.80 Å (Mn–H, the film's atom first); contacts within 1.17 times their covalent radii and 0.7 Å of both atoms' shortest: Mn–H 6.0 per nm² at 1.80–1.94 Å, Co–H 1.5 per nm² at 1.81 Å, Co–Ti 11.9 per nm² at 2.41–3.00 Å, Mn–Ti 1.5 per nm² at 2.51 Å, Ge–Ti 7.5 per nm² at 2.63–2.95 Å", "magnetism": ["bulk Co₂MnGe is ferromagnetic, with 1.0 µB on Co and 3.2 µB on Mn and 5.0 µB for each formula unit, which came lowest from 10 collinear starts in VASP's r²SCAN before it was relaxed, by 159 meV for each magnetic atom; longer and non-collinear orders weren't tried, and the real crystal's may differ", "in our DFT code's spheres, which differ from VASP's, its magnetic atoms nearest the interface have 1.0 to 1.3 µB on Co and 2.7 to 2.8 µB on Mn, against 1.4 µB on Co and 3.5 µB on Mn at the bare face; inside the slab they have 1.0 to 1.1 µB on Co and 3.1 to 3.2 µB on Mn", "with spins started as in the bulk, the joined cell has 94.3 µB, and its parts 98.2"], "moments_of_the_structures_atoms_bohr_magnetons": [-0.0, -0.35, -0.0, -0.0, -0.06, -0.0, -0.0, -0.03, -0.0, -0.0, -0.14, 0.0, 0.0, 0.22, -0.0, 0.0, -0.04, -0.0, -0.0, -0.01, -0.0, -0.0, -0.07, 0.0, -0.0, -0.29, -0.0, -0.0, 0.04, -0.0, -0.0, -0.02, -0.0, 0.0, -0.03, 0.0, 0.0, 0.27, -0.0, -0.0, -0.08, -0.0, 0.0, -0.04, -0.0, -0.0, 0.02, 0.0, 0.0, 0.33, 0.0, 0.0, 0.05, -0.0, 0.0, 0.04, -0.0, -0.0, -0.15, -0.0, -0.0, -0.25, 0.0, -0.0, 0.04, 0.0, 0.0, 0.01, -0.0, 0.0, -0.03, 0.0, 0.0, 0.28, -0.0, 0.0, -0.06, 0.0, 0.0, -0.03, -0.0, 0.0, -0.29, -0.0, -0.0, -0.27, 0.0, 0.0, 0.04, 0.0, -0.0, 0.01, -0.0, 0.0, -0.04, 0.0, 1.43, 1.42, 3.45, -0.07, 1.09, 1.08, 3.12, -0.04, 1.05, 1.05, 3.15, -0.04, 1.06, 1.07, 3.14, -0.04, 1.18, 1.04, 3.2, -0.04, 1.14, 1.02, 2.73, -0.02, 1.44, 1.35, 3.45, -0.08, 1.08, 1.08, 3.12, -0.04, 1.04, 1.07, 3.14, -0.04, 1.07, 1.07, 3.11, -0.04, 1.14, 1.1, 3.19, -0.04, 1.26, 1.28, 2.78, -0.03, 1.35, 1.43, 3.45, -0.07, 1.08, 1.09, 3.12, -0.04, 1.04, 1.07, 3.15, -0.04, 1.07, 1.06, 3.11, -0.04, 1.14, 1.1, 3.19, -0.04, 1.07, 1.06, 2.78, -0.03], "structure": {"cell_A": [[0.247, 5.457, 0.0], [-12.292, 0.0, 0.0], [0.0, 0.0, 34.56]], "symbols": "H Ti H H Ti H H Ti H H Ti H H Ti H H Ti H H Ti H H Ti H H Ti H H Ti H H Ti H H Ti H H Ti H H Ti H H Ti H H Ti H H Ti H H Ti H H Ti H H Ti H H Ti H H Ti H H Ti H H Ti H H Ti H H Ti H H Ti H H Ti H H Ti H H Ti H H Ti H H Ti H Co Co Mn Ge Co Co Mn Ge Co Co Mn Ge Co Co Mn Ge Co Co Mn Ge Co Co Mn Ge Co Co Mn Ge Co Co Mn Ge Co Co Mn Ge Co Co Mn Ge Co Co Mn Ge Co Co Mn Ge Co Co Mn Ge Co Co Mn Ge Co Co Mn Ge Co Co Mn Ge Co Co Mn Ge Co Co Mn Ge", "substrate_atoms": 96, "positions_from_the_learned_potential_A": [[-8.71, 1.54, 6.89], [-10.21, 2.46, 7.68], [-7.26, 0.66, 8.27], [-10.28, 2.5, 9.52], [-7.33, 0.71, 10.17], [-8.86, 1.64, 10.79], [-7.39, 0.77, 12.06], [-8.93, 1.67, 12.68], [-10.42, 2.6, 13.34], [-9.0, 1.64, 14.58], [-8.82, 5.34, 15.35], [-7.54, 0.86, 15.92], [-10.12, 4.27, 6.89], [-11.63, 5.19, 7.68], [-8.68, 3.39, 8.27], [-11.69, 5.23, 9.52], [-8.74, 3.44, 10.17], [-10.27, 4.37, 10.79], [-8.81, 3.48, 12.06], [-10.33, 4.42, 12.68], [-11.87, 5.33, 13.33], [-10.35, 4.44, 14.61], [-10.54, 2.58, 15.29], [-8.94, 3.5, 15.31], [-5.63, 1.54, 6.89], [-7.14, 2.46, 7.68], [-4.19, 0.66, 8.27], [-7.21, 2.5, 9.52], [-4.25, 0.71, 10.17], [-5.79, 1.64, 10.79], [-4.33, 0.77, 12.06], [-5.85, 1.71, 12.67], [-7.39, 2.64, 13.27], [-5.86, 1.73, 14.54], [-5.74, 5.46, 15.22], [-4.41, 0.88, 15.93], [-7.05, 4.27, 6.89], [-8.55, 5.19, 7.68], [-5.6, 3.39, 8.27], [-8.62, 5.23, 9.52], [-5.67, 3.44, 10.17], [-7.2, 4.37, 10.79], [-5.74, 3.5, 12.06], [-7.28, 4.44, 12.67], [-8.79, 5.33, 13.35], [-7.29, 4.5, 14.57], [-7.37, 2.64, 15.16], [-5.85, 3.61, 15.65], [-2.56, 1.54, 6.89], [-4.07, 2.46, 7.68], [-1.12, 0.66, 8.27], [-4.13, 2.5, 9.52], [-1.18, 0.71, 10.17], [-2.71, 1.64, 10.79], [-1.25, 0.75, 12.07], [-2.78, 1.67, 12.68], [-4.28, 2.65, 13.28], [-2.75, 1.67, 14.59], [-2.66, 5.38, 15.33], [-1.15, 0.8, 16.29], [-3.97, 4.27, 6.89], [-5.48, 5.19, 7.68], [-2.53, 3.39, 8.27], [-5.55, 5.23, 9.52], [-2.59, 3.44, 10.17], [-4.13, 4.37, 10.79], [-2.67, 3.48, 12.06], [-4.2, 4.44, 12.66], [-5.72, 5.35, 13.3], [-4.23, 4.51, 14.56], [-4.34, 2.66, 15.18], [-2.74, 3.54, 15.32], [-11.78, 1.54, 6.89], [-1.0, 2.46, 7.68], [-10.34, 0.66, 8.27], [-1.06, 2.5, 9.52], [-10.4, 0.71, 10.17], [-11.93, 1.64, 10.79], [-10.47, 0.75, 12.07], [-12.0, 1.66, 12.7], [-1.25, 2.59, 13.34], [-12.02, 1.5, 14.6], [-11.9, 5.18, 15.33], [-10.78, 0.72, 16.32], [-0.9, 4.27, 6.89], [-2.41, 5.19, 7.68], [-11.75, 3.39, 8.27], [-2.47, 5.23, 9.52], [-11.81, 3.44, 10.17], [-1.05, 4.37, 10.79], [-11.88, 3.47, 12.07], [-1.13, 4.41, 12.69], [-2.65, 5.33, 13.34], [-1.19, 4.46, 14.61], [-1.17, 2.59, 15.28], [-11.99, 3.44, 14.5], [-12.06, 2.04, 27.67], [-11.94, 4.77, 27.67], [-1.75, 3.4, 27.67], [-1.88, 0.67, 27.67], [-1.69, 4.77, 25.65], [-1.82, 2.04, 25.65], [-12.12, 0.67, 25.65], [-12.0, 3.4, 25.65], [-12.06, 2.04, 23.63], [-11.94, 4.77, 23.63], [-1.75, 3.4, 23.63], [-1.88, 0.67, 23.63], [-1.69, 4.77, 21.61], [-1.82, 2.04, 21.61], [-12.12, 0.67, 21.61], [-12.0, 3.4, 21.61], [-12.06, 2.04, 19.59], [-11.94, 4.77, 19.59], [-1.75, 3.4, 19.59], [-1.88, 0.67, 19.59], [-1.69, 4.77, 17.57], [-1.82, 2.04, 17.57], [-12.12, 0.67, 17.57], [-12.0, 3.4, 17.57], [-3.86, 2.04, 27.67], [-3.74, 4.77, 27.67], [-5.85, 3.4, 27.67], [-5.97, 0.67, 27.67], [-5.79, 4.77, 25.65], [-5.91, 2.04, 25.65], [-3.93, 0.67, 25.65], [-3.8, 3.4, 25.65], [-3.86, 2.04, 23.63], [-3.74, 4.77, 23.63], [-5.85, 3.4, 23.63], [-5.97, 0.67, 23.63], [-5.79, 4.77, 21.61], [-5.91, 2.04, 21.61], [-3.93, 0.67, 21.61], [-3.8, 3.4, 21.61], [-3.86, 2.04, 19.59], [-3.74, 4.77, 19.59], [-5.85, 3.4, 19.59], [-5.97, 0.67, 19.59], [-5.79, 4.77, 17.57], [-5.91, 2.04, 17.57], [-3.93, 0.67, 17.57], [-3.8, 3.4, 17.57], [-7.96, 2.04, 27.67], [-7.84, 4.77, 27.67], [-9.95, 3.4, 27.67], [-10.07, 0.67, 27.67], [-9.89, 4.77, 25.65], [-10.01, 2.04, 25.65], [-8.02, 0.67, 25.65], [-7.9, 3.4, 25.65], [-7.96, 2.04, 23.63], [-7.84, 4.77, 23.63], [-9.95, 3.4, 23.63], [-10.07, 0.67, 23.63], [-9.89, 4.77, 21.61], [-10.01, 2.04, 21.61], [-8.02, 0.67, 21.61], [-7.9, 3.4, 21.61], [-7.96, 2.04, 19.59], [-7.84, 4.77, 19.59], [-9.95, 3.4, 19.59], [-10.07, 0.67, 19.59], [-9.89, 4.77, 17.57], [-10.01, 2.04, 17.57], [-8.02, 0.67, 17.57], [-7.9, 3.4, 17.57]], "relaxed_positions_A": [[-8.71, 1.54, 6.89], [-10.21, 2.46, 7.68], [-7.26, 0.66, 8.27], [-10.28, 2.5, 9.52], [-7.33, 0.71, 10.17], [-8.86, 1.64, 10.79], [-7.4, 0.79, 12.07], [-8.94, 1.7, 12.7], [-10.46, 2.62, 13.37], [-8.99, 1.72, 14.61], [-8.88, 5.38, 15.31], [-7.59, 0.89, 15.87], [-10.12, 4.27, 6.89], [-11.63, 5.19, 7.68], [-8.68, 3.39, 8.27], [-11.69, 5.23, 9.52], [-8.74, 3.44, 10.17], [-10.27, 4.37, 10.79], [-8.81, 3.5, 12.08], [-10.35, 4.43, 12.68], [-11.88, 5.33, 13.35], [-10.37, 4.48, 14.6], [-10.52, 2.64, 15.34], [-8.94, 3.57, 15.45], [-5.63, 1.54, 6.89], [-7.14, 2.46, 7.68], [-4.19, 0.66, 8.27], [-7.21, 2.5, 9.52], [-4.25, 0.71, 10.17], [-5.79, 1.64, 10.79], [-4.34, 0.79, 12.07], [-5.87, 1.74, 12.71], [-7.4, 2.66, 13.35], [-5.88, 1.82, 14.6], [-5.76, 5.54, 15.29], [-4.4, 0.91, 15.88], [-7.05, 4.27, 6.89], [-8.55, 5.19, 7.68], [-5.6, 3.39, 8.27], [-8.62, 5.23, 9.52], [-5.67, 3.44, 10.17], [-7.2, 4.37, 10.79], [-5.75, 3.52, 12.07], [-7.28, 4.46, 12.69], [-8.81, 5.35, 13.35], [-7.29, 4.53, 14.61], [-7.39, 2.7, 15.3], [-5.86, 3.72, 15.85], [-2.56, 1.54, 6.89], [-4.07, 2.46, 7.68], [-1.12, 0.66, 8.27], [-4.13, 2.5, 9.52], [-1.18, 0.71, 10.17], [-2.71, 1.64, 10.79], [-1.27, 0.76, 12.07], [-2.8, 1.71, 12.71], [-4.3, 2.67, 13.36], [-2.8, 1.74, 14.63], [-2.64, 5.41, 15.3], [-1.3, 0.83, 16.33], [-3.97, 4.27, 6.89], [-5.48, 5.19, 7.68], [-2.53, 3.39, 8.27], [-5.55, 5.23, 9.52], [-2.59, 3.44, 10.17], [-4.13, 4.37, 10.79], [-2.69, 3.5, 12.08], [-4.22, 4.46, 12.69], [-5.73, 5.39, 13.35], [-4.26, 4.54, 14.61], [-4.36, 2.72, 15.31], [-2.78, 3.6, 15.46], [-11.78, 1.54, 6.89], [-1.0, 2.46, 7.68], [-10.34, 0.66, 8.27], [-1.06, 2.5, 9.52], [-10.4, 0.71, 10.17], [-11.93, 1.64, 10.79], [-10.48, 0.76, 12.07], [-12.02, 1.67, 12.71], [-1.25, 2.61, 13.38], [-12.04, 1.59, 14.65], [-11.92, 5.25, 15.29], [-10.65, 0.75, 16.37], [-0.9, 4.27, 6.89], [-2.41, 5.19, 7.68], [-11.75, 3.39, 8.27], [-2.47, 5.23, 9.52], [-11.81, 3.44, 10.17], [-1.05, 4.37, 10.79], [-11.9, 3.48, 12.08], [-1.16, 4.42, 12.69], [-2.66, 5.35, 13.35], [-1.2, 4.49, 14.61], [-1.23, 2.66, 15.35], [-12.0, 3.5, 14.72], [-12.06, 2.01, 27.77], [-11.94, 4.74, 27.77], [-1.75, 3.37, 27.77], [-1.88, 0.65, 27.77], [-1.69, 4.74, 25.75], [-1.82, 2.01, 25.75], [-12.12, 0.65, 25.75], [-12.0, 3.37, 25.75], [-12.06, 2.01, 23.73], [-11.94, 4.74, 23.73], [-1.75, 3.37, 23.73], [-1.88, 0.65, 23.73], [-1.7, 4.74, 21.68], [-1.84, 2.01, 21.68], [-12.14, 0.65, 21.69], [-12.01, 3.39, 21.69], [-12.06, 2.03, 19.66], [-11.95, 4.76, 19.62], [-1.76, 3.38, 19.64], [-1.88, 0.64, 19.66], [-1.66, 4.76, 17.53], [-1.92, 1.99, 17.58], [-12.14, 0.78, 17.6], [-11.99, 3.42, 17.61], [-3.86, 2.01, 27.77], [-3.74, 4.74, 27.77], [-5.85, 3.37, 27.77], [-5.98, 0.65, 27.77], [-5.79, 4.74, 25.75], [-5.91, 2.01, 25.75], [-3.93, 0.65, 25.75], [-3.8, 3.37, 25.75], [-3.86, 2.01, 23.73], [-3.74, 4.74, 23.73], [-5.85, 3.37, 23.73], [-5.98, 0.65, 23.73], [-5.8, 4.74, 21.69], [-5.94, 2.0, 21.7], [-3.94, 0.64, 21.71], [-3.82, 3.37, 21.7], [-3.88, 1.98, 19.69], [-3.76, 4.76, 19.69], [-5.87, 3.35, 19.68], [-5.99, 0.62, 19.64], [-5.81, 4.57, 17.54], [-5.96, 1.99, 17.61], [-4.01, 0.65, 17.63], [-3.76, 3.4, 17.78], [-7.96, 2.01, 27.77], [-7.84, 4.74, 27.77], [-9.95, 3.37, 27.77], [-10.07, 0.65, 27.77], [-9.89, 4.74, 25.75], [-10.01, 2.01, 25.75], [-8.02, 0.65, 25.75], [-7.9, 3.37, 25.75], [-7.96, 2.01, 23.73], [-7.84, 4.74, 23.73], [-9.95, 3.37, 23.73], [-10.07, 0.65, 23.73], [-9.9, 4.74, 21.68], [-10.03, 2.01, 21.69], [-8.04, 0.64, 21.71], [-7.92, 3.37, 21.7], [-7.97, 1.98, 19.7], [-7.86, 4.75, 19.68], [-9.96, 3.38, 19.65], [-10.1, 0.64, 19.66], [-9.93, 4.76, 17.54], [-9.98, 1.99, 17.6], [-7.97, 0.65, 17.62], [-7.97, 3.39, 17.78]], "largest_force_eV_per_A": 0.216}, "notes_on_the_results": {"warnings": ["Relaxation hadn't settled in the joined cell (0.22 eV/Å)."]}, "run_times": ["structure search with the learned potential PET-MAD and D3 (168 atoms): 270 s on 16 vCPUs (AMD EPYC).", "r²SCAN+rVV10 relaxation of a slab in our DFT code, 5 runs (72 to 168 atoms): 58 to 3,763 s each on 16 vCPUs (AMD EPYC, Intel Xeon).", "r²SCAN+rVV10 single point of a slab in our DFT code, 2 runs (72 to 168 atoms): 133 to 2,630 s each on 60 vCPUs (AMD EPYC, Intel Xeon).", "r²SCAN+rVV10 single point of a slab in our DFT code (96 atoms): 64 s on 16 vCPUs (Intel Xeon)."]}